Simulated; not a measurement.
{"material": "GaN with In on 33.3% of the cation sites, stress-free", "wanted": "its permittivity, stiffness and piezoelectric constants", "series": ["GaN with 16 X on cation sites, in a cell of 48 formula units, stress-free: the element X changes", "GaN with n In on cation sites, in a cell of 48 formula units, stress-free: the number n changes"], "method": "Plane-wave PAW DFT in our DFT code, at 0 K, in a neutral periodic cell of 48 formula units, Ga32In16N48, with a smooth cutoff centred at 570 eV (510 in HSE06). Structures were searched with the learned potential PET-MAD, and relaxed on the forces of r²SCAN+rVV10. The cations are in one fixed quasi-random arrangement. The cell's a and c are relaxed, and it keeps its hexagonal shape. Values in r²SCAN, PBEsol, LDA and HSE06 are each relaxed again in that functional, on its own lattice. Gaps are between the last filled and the first empty level on four k-points that include Γ, after a search for lower electronic states. Optical permittivities and Born charges are by perturbation theory, on k-points that our DFT code refines. The ions' harmonic response, the stiffness and the Berry phases are by finite differences on a shifted 2×2×2 k-mesh, and in HSE06 on those four points.", "definitions": "Permittivities are relative and at fixed strain, stiffnesses are at fixed field, and piezoelectric constants are the proper ones. All are those of one domain, with no part from moving walls, hopping defects or a change of phase. Axis 3 is c, from a cation to the anion that it bonds along c, and the tensors are averaged about it. d33f = e33/C33 and e31f = e31 − e33·C13/C33 are a clamped film's, kt² = e33²/(e33² + ε₀·ε33·C33), and the sound speed is the longitudinal one at open circuit. The effective polar frequency is that at which one vibration with all the Born charges' strength would give the ions' part of the permittivity. The shifts are means along axis 3, for a field or a strain along it, and linearity is tested only there. Coordinations are Hoppe's effective ones.", "known_errors": ["Mean errors of r²SCAN+rVV10 against measurements at room temperature, with marks that were set beforehand: undoped wurtzites' stiffness, 5% on 15 values (mark 10%); undoped wurtzites' piezoelectric constants, 17% on 6 values (mark 20%); undoped wurtzites' static permittivity, 8% on 5 values (mark 15%); d33 in wurtzite alloys other than AlScN, 57% on 4 values (mark 30%), which misses; their gain in d33, 37% on 6 changes with doping (mark 50%); wurtzites' optical permittivity, 12% on 11 values (mark 10%) and 37% on 5 changes with doping (mark 50%), which misses.", "For GaN alone, the sizes were off by these amounts: static permittivity +0 to +1% (2 values); stiffness −2 to +5% (5 values); optical permittivity +1% (1 value).", "Most alloys' measured values are films' or resonators', and laboratories differ by up to about half, so that error may not all be the method's. Strained films, GaN's piezoelectric constants and hosts other than AlN, GaN and ZnO weren't checked against measurements.", "Against denser k-meshes, in three alloys, the semilocal permittivities, stiffnesses and e33 moved by 0.2% at most, and the shears' e by under 2%.", "In 8 polar cells VASP, along our DFT code's patterns of shifts, differed on average by 12.6% in the ions' part of ε33, 1.2% in e33 and 0.3% in C33.", "In 12 nitride alloys, the standard deviation between two or three quasi-random arrangements was 0 to 8% in e33, 1 to 12% in d33f and 0 to 5% in ε33."], "phases": {"wurtzite": {"static_permittivity_33": {"r²SCAN+rVV10": 11.85, "r²SCAN": 11.97, "PBEsol": 12.8, "LDA": 12.14, "HSE06": 11.31}, "static_permittivity_11": {"r²SCAN+rVV10": 10.7, "r²SCAN": 10.78, "PBEsol": 11.55, "LDA": 11.0, "HSE06": 10.15}, "optical_permittivity_33": {"r²SCAN+rVV10": 6.34, "r²SCAN": 6.33, "PBEsol": 7.1, "LDA": 6.76, "HSE06": 5.76}, "optical_permittivity_11": {"r²SCAN+rVV10": 6.14, "r²SCAN": 6.14, "PBEsol": 6.87, "LDA": 6.55, "HSE06": 5.59}, "e33_C_per_m2": {"r²SCAN+rVV10": 0.98, "r²SCAN": 0.91, "PBEsol": 0.92, "LDA": 0.98, "HSE06": 0.92}, "e31_C_per_m2": {"r²SCAN+rVV10": -0.51, "r²SCAN": -0.48, "PBEsol": -0.49, "LDA": -0.53, "HSE06": -0.47}, "e15_C_per_m2": {"r²SCAN+rVV10": -0.37, "r²SCAN": -0.33, "PBEsol": -0.34, "LDA": -0.37, "HSE06": -0.33}, "d33_pm_per_V": {"r²SCAN+rVV10": 4.3, "r²SCAN": 4.0, "PBEsol": 4.2, "LDA": 4.3, "HSE06": 4.0}, "d31_pm_per_V": {"r²SCAN+rVV10": -2.2, "r²SCAN": -2.0, "PBEsol": -2.2, "LDA": -2.2, "HSE06": -2.0}, "d15_pm_per_V": {"r²SCAN+rVV10": -4.8, "r²SCAN": -4.3, "PBEsol": -4.7, "LDA": -4.9, "HSE06": -4.1}, "d33f_pm_per_V": {"r²SCAN+rVV10": 2.99, "r²SCAN": 2.81, "PBEsol": 2.93, "LDA": 2.92, "HSE06": 2.79}, "e31f_C_per_m2": {"r²SCAN+rVV10": -0.81, "r²SCAN": -0.75, "PBEsol": -0.77, "LDA": -0.83, "HSE06": -0.75}, "thickness_coupling_kt2_percent": {"r²SCAN+rVV10": 2.7, "r²SCAN": 2.4, "PBEsol": 2.3, "LDA": 2.6, "HSE06": 2.5}, "C33_GPa": {"r²SCAN+rVV10": 328, "r²SCAN": 324, "PBEsol": 313, "LDA": 335, "HSE06": 331}, "C11_GPa": {"r²SCAN+rVV10": 303, "r²SCAN": 301, "PBEsol": 288, "LDA": 306, "HSE06": 309}, "C12_GPa": {"r²SCAN+rVV10": 128, "r²SCAN": 123, "PBEsol": 119, "LDA": 129, "HSE06": 125}, "C13_GPa": {"r²SCAN+rVV10": 100, "r²SCAN": 96, "PBEsol": 94, "LDA": 102, "HSE06": 98}, "C44_GPa": {"r²SCAN+rVV10": 76, "r²SCAN": 77, "PBEsol": 73, "LDA": 76, "HSE06": 81}, "sound_speed_along_c_km_per_s": {"r²SCAN+rVV10": 7.19, "r²SCAN": 7.16, "PBEsol": 7.02, "LDA": 7.18, "HSE06": 7.23}, "gap_eV": {"r²SCAN+rVV10": 1.3, "r²SCAN": 1.3, "PBEsol": 0.91, "LDA": 1.08, "HSE06": 2.11}, "lattice_constants_A": {"r²SCAN+rVV10": [3.295, 5.349], "r²SCAN": [3.304, 5.361], "PBEsol": [3.299, 5.359], "LDA": [3.268, 5.313], "HSE06": [3.301, 5.35]}, "what_explains_them_in_r²SCAN+rVV10": {"c_over_a": 1.623, "mean_u": 0.3776, "least_and_most_buckling_of_a_column_A": [0.52, 0.75], "volume_per_cation_site_A3": 25.15, "density_g_per_cm3": 6.52, "by_element": {"Ga": {"coordination": 4.0, "bond_A": 1.96, "bader_charge_e": 1.66, "born_charge_11_33_e": [2.69, 2.82], "shift_against_N_pm_per_MV_per_cm": 0.24, "shift_against_N_pm_per_percent_of_strain": 0.75}, "In": {"coordination": 4.0, "bond_A": 2.13, "bader_charge_e": 1.56, "born_charge_11_33_e": [2.78, 2.96], "shift_against_N_pm_per_MV_per_cm": 0.31, "shift_against_N_pm_per_percent_of_strain": 1.47}, "N": {"coordination": 3.8, "bond_A": 1.999, "bader_charge_e": -1.63, "born_charge_11_33_e": [-2.72, -2.86]}}, "largest_shear_stress_that_the_held_shape_leaves_GPa": 0.3, "effective_polar_frequency_11_33_per_cm": [517, 494], "ions'_part_of_the_permittivity_33": {"linear": 5.51, "between fields of ±1 MV/cm": 5.51}, "with_the_ions_clamped": {"e33_C_per_m2": -0.85, "C33_GPa": 404}, "ions'_part_of_e33_C_per_m2": {"linear": 1.83, "between strains of ±0.5%": 1.83}}}}, "changes": {"from": "GaN, stress-free", "the wurtzite phase's static permittivity along c": {"r²SCAN+rVV10": 1.31, "r²SCAN": 1.34, "PBEsol": 1.61, "LDA": 1.44, "HSE06": 1.03, "methods_agree_on_the_sign": "yes"}, "the wurtzite phase's e33, in C/m²": {"r²SCAN+rVV10": 0.19, "r²SCAN": 0.18, "PBEsol": 0.17, "LDA": 0.17, "HSE06": 0.15, "methods_agree_on_the_sign": "yes"}, "the wurtzite phase's d33 with its plane clamped, in pm/V": {"r²SCAN+rVV10": 1.03, "r²SCAN": 0.99, "PBEsol": 0.97, "LDA": 0.94, "HSE06": 0.87, "methods_agree_on_the_sign": "yes"}, "the wurtzite phase's thickness coupling kt², in %": {"r²SCAN+rVV10": 1.1, "r²SCAN": 1.0, "PBEsol": 0.8, "LDA": 0.9, "HSE06": 0.9, "methods_agree_on_the_sign": "yes"}, "the wurtzite phase's C33, in GPa": {"r²SCAN+rVV10": -76, "r²SCAN": -75, "PBEsol": -69, "LDA": -74, "HSE06": -70, "methods_agree_on_the_sign": "yes"}}, "r²SCAN+rVV10_structure_of_the_wurtzite_phase": {"cell_A": [[9.886, 0.0, 0.0], [0.0, 11.415, 0.0], [0.0, 0.0, 10.698]], "fractional_positions": {"Ga": "0.9978 0.0084 0.9976; 0.1639 0.2465 0.9994; 0.9974 0.1613 0.2478; 0.9943 0.0064 0.5001; 0.1569 0.2510 0.5005; 0.9952 0.1680 0.7493; 0.1603 0.4134 0.7508; 0.9957 0.6719 0.2585; 0.1590 0.9238 0.2519; 0.9926 0.4974 0.5079; 0.9941 0.6670 0.7447; 0.1580 0.9200 0.7505; 0.3316 0.1671 0.2556; 0.5050 0.4114 0.2510; 0.5083 0.2495 0.4933; 0.3361 0.4961 0.0016; 0.5034 0.7461 0.9960; 0.5054 0.9198 0.2548; 0.5107 0.7518 0.5047; 0.5059 0.9136 0.7462; 0.8324 0.2472 0.9943; 0.6704 0.1626 0.2563; 0.6727 0.9989 0.5003; 0.8333 0.2482 0.5029; 0.6730 0.1634 0.7425; 0.8327 0.4144 0.7473; 0.6637 0.4999 0.9963; 0.8371 0.9209 0.2565; 0.6731 0.5007 0.5041; 0.8317 0.7514 0.5039; 0.6729 0.6687 0.7474; 0.8373 0.9198 0.7437", "In": "0.1638 0.4117 0.2491; 0.9971 0.4942 0.9931; 0.1606 0.7532 0.0020; 0.1604 0.7541 0.4987; 0.3339 0.9964 0.0051; 0.5035 0.2523 0.0068; 0.3361 0.0016 0.4951; 0.3307 0.1652 0.7445; 0.5059 0.4148 0.7481; 0.3373 0.6707 0.2454; 0.3351 0.4953 0.4975; 0.3332 0.6700 0.7532; 0.6692 0.9994 0.0000; 0.8312 0.4117 0.2529; 0.8322 0.7539 0.9979; 0.6674 0.6684 0.2526", "N": "0.9968 0.0013 0.1844; 0.1638 0.2343 0.1839; 0.9951 0.1682 0.4346; 0.1494 0.4129 0.4473; 0.9988 0.0059 0.6843; 0.1506 0.2534 0.6836; 0.9987 0.1713 0.9351; 0.1786 0.4076 0.9367; 0.9972 0.5154 0.1908; 0.1536 0.7597 0.2033; 0.9845 0.6582 0.4413; 0.1503 0.9292 0.4317; 0.9973 0.4997 0.6931; 0.1517 0.7575 0.6979; 0.9972 0.6637 0.9224; 0.1525 0.9271 0.9321; 0.3346 0.0001 0.2086; 0.5028 0.2441 0.2068; 0.3311 0.1842 0.4393; 0.5186 0.4127 0.4353; 0.3328 0.9832 0.6951; 0.5141 0.2408 0.6753; 0.3252 0.1713 0.9426; 0.5001 0.4265 0.9444; 0.3456 0.4908 0.1860; 0.5049 0.7675 0.1765; 0.3482 0.6756 0.4459; 0.5167 0.9116 0.4372; 0.3201 0.4925 0.6945; 0.5146 0.7529 0.6861; 0.3404 0.6605 0.9543; 0.5017 0.9031 0.9275; 0.6698 0.0004 0.2013; 0.8327 0.2360 0.1807; 0.6721 0.1633 0.4399; 0.8321 0.4127 0.4529; 0.6697 0.9988 0.6857; 0.8339 0.2496 0.6867; 0.6750 0.1708 0.9247; 0.8175 0.4080 0.9319; 0.6569 0.4948 0.1787; 0.8435 0.7610 0.1975; 0.6701 0.6651 0.4519; 0.8358 0.9167 0.4418; 0.6807 0.5075 0.6855; 0.8340 0.7544 0.6881; 0.6592 0.6603 0.9319; 0.8469 0.9260 0.9249"}}, "run_times": ["one phase's search with PET-MAD, and its r²SCAN+rVV10 relaxations in our DFT code (96 atoms): 181 s on 4 vCPUs (AMD EPYC).", "one phase's search with PET-MAD, and its r²SCAN+rVV10 relaxations in our DFT code (96 atoms): 119 s on 8 vCPUs (AMD EPYC).", "r²SCAN+rVV10 relaxations and responses to fields and strains, for 1 phase, in our DFT code (96 atoms): 110 s on one H200.", "the phases relaxed again in r²SCAN, in our DFT code, with steps from PET-MAD (96 atoms): 61 s on 4 vCPUs (AMD EPYC).", "r²SCAN relaxations and responses to fields and strains, for 1 phase, in our DFT code (96 atoms): 80 s on one H200.", "the phases relaxed again in PBEsol, in our DFT code, with steps from PET-MAD (96 atoms): 47 s on 4 vCPUs (AMD EPYC).", "PBEsol relaxations and responses to fields and strains, for 1 phase, in our DFT code (96 atoms): 70 s on one H200.", "the phases relaxed again in LDA, in our DFT code, with steps from PET-MAD (96 atoms): 48 s on 4 vCPUs (AMD EPYC).", "LDA relaxations and responses to fields and strains, for 1 phase, in our DFT code (96 atoms): 68 s on one H100.", "HSE06 relaxations and responses to fields and strains, for 1 phase, in our DFT code (96 atoms): 199 s on one H200."]}